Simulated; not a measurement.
{"formula": "SrBr2·H2O", "space_group": "Pnma", "property": "surface energy and band edges", "of": {"face": "(1 0 0)", "termination": "Br, with BrH at 0.18 Å beneath it as cut"}, "method": {"name": "r²SCAN on a slab, with HSE06 for the band edges that are marked so", "program": "dft", "known_error": "In our tests on ten faces, ionisation energies were on average 0.4 eV off in HSE06 and 0.8 in r²SCAN, and up to 1.1 and 1.7 too low (MgO), and seven faces' affinities 0.3 and 0.4 eV off on average, and up to 0.9 and 1.2; the surface energy is untested."}, "notes": ["The cut breaks 5.0 Sr–Br (3.34 Å) bonds per nm², besides 5.0 H–Br (2.71 Å) contacts, for the two new faces together.", "The slab is bare and stoichiometric. A learned potential (PET-OMat) chose its cut and starting positions, from which r²SCAN relaxed it, with its middle held. A reconstruction may have been missed.", "The remaining notes are on the crystal's structure and ground state.", "The gap in r²SCAN is typically 20 to 30% too narrow, by our tests."], "caution": "Some of these results are doubtful; see the notes after them.", "structure": {"cell": {"a": 11.464, "b": 4.31, "c": 9.227}, "sites": [["Sr", "4c", 0.19, 0.25, 0.1141], ["O", "4c", 0.1745, 0.25, 0.6127], ["H", "4c", 0.1188, 0.25, 0.6922], ["H", "4c", 0.126, 0.25, 0.5264], ["Br", "4c", 0.3847, 0.25, 0.848], ["Br", "4c", 0.3985, 0.25, 0.3848]], "relaxed_in": "r²SCAN", "starting_structure": "a calculated one from the Materials Project", "slab": {"atoms": 48, "thickness_A": 22.9, "surface_cell": {"a": 4.31, "b": 9.23, "gamma": 90.0}}}, "values": {"surface_energy_J_per_m2": 0.12, "ionisation_energy_eV": 7.14, "electron_affinity_eV": 2.11, "ionisation_energy_hse06_eV": 7.59, "electron_affinity_hse06_eV": 2.08, "gap_at_face_eV": 5.03, "tensile_surface_stress_averaged_over_directions_N_per_m": 0.6, "outer_atoms_move_out_from_slab_middle_A": {"Br": -0.01}}, "ground_state": {"method": "r²SCAN", "program": "dft", "energy_above_hull_meV_per_atom": 0, "magnetic_order": "none"}, "notes_on_the_results": {"notes": ["The face is weakly bound and r²SCAN lacks long-range dispersion forces, so its surface energy may be too low."]}, "run_times": {"this_property": ["The learned potential PET-OMat, first guess at the structure, which DFT may not use (24 atoms): 13 s on 4 vCPUs (AMD EPYC).", "The learned potential PET-OMat, screening and relaxations of candidate slabs, 3 runs (at most 128 atoms): from 3.0 min (1 face) to 15 min (14 faces) on 16 vCPUs (AMD EPYC), summing to 22 min.", "r²SCAN relaxation in a fixed cell, 5 runs (cell with vacuum): from 9 s (24 atoms, 8 k-points, 7 steps) to 38 s (72 atoms, 4 k-points, 8 steps) on 16 vCPUs (AMD EPYC), summing to 2.2 min.", "r²SCAN single point, 6 runs: from 11 s (24 atoms, 45 k-points) to 39 s (24 atoms, 40 k-points) on 4 vCPUs, summing to 2.8 min.", "r²SCAN single point, 4 runs (cell with vacuum): from 10 s (48 atoms, 15 k-points) to 36 s (72 atoms, 10 k-points) on 16 vCPUs, summing to 1.7 min.", "r²SCAN single point with band energies, 2 runs (bands at 21 k-points, cell with vacuum): 28 s (48 atoms, 15 k-points) and 81 s (72 atoms, 10 k-points) on 16 vCPUs.", "r²SCAN single point with band energies, 2 runs (24 atoms, bands at 1 k-point): 16 s (12 k-points) and 17 s (20 k-points) on 4 vCPUs (Intel Xeon).", "HSE06 single point, 3 runs: from 11 s (24 atoms, 12 k-points) to 39 s (48 atoms, 3 k-points, cell with vacuum) on 16 vCPUs, summing to 71 s.", "Together these used 8.1 vCPU-hours.", "These runs were for 3 cuts of its faces together."]}}